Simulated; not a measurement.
{"formula": "La6AsP3S2", "space_group": "C2/m", "property": "plasma frequency and Fermi velocity", "method": {"name": "r²SCAN+rVV10", "program": "The DFT code and BoltzTraP2 26.3.1", "known_error": "In our tests on 28 metals, its plasma frequencies missed the measured ones by 13% in the median and were mostly too high, most of all in the magnets Fe and FeSn, at 1.7 and 2.6 times the measured."}, "notes": ["BoltzTraP2 interpolated the bands from 481 irreducible k-points. The sums over the Fermi surface are at 300 K, without spin–orbit coupling. The plasma frequency is Drude's, unscreened. All electrons are taken to have one mean free path λ, which isn't calculated. Correlations that make electrons heavier are left out."], "values": {"plasma_frequency_eV": 3.64, "rms_fermi_velocity_1e5_m_per_s": 6.86, "resistivity_times_mean_free_path_1e-16_ohm_m2": 26.4, "lowest_plasma_frequency_eV": 3.57, "highest_plasma_frequency_eV": 3.74, "resistivity_times_mean_free_path_along_best_axis_1e-16_ohm_m2": 25.8, "resistivity_times_mean_free_path_along_worst_axis_1e-16_ohm_m2": 27.3}, "structure": {"cell": {"a": 18.535, "b": 4.248, "c": 8.509, "beta": 103.42}, "sites": [["La", "4i", 0.1649, 0, 0.5865], ["La", "4i", 0.1681, 0, 0.0799], ["La", "4i", 0.4994, 0, 0.2536], ["As", "2a", 0, 0, 0], ["P", "2c", 0, 0, 0.5], ["P", "4i", 0.3329, 0, 0.1686], ["S", "4i", 0.3318, 0, 0.6644]], "relaxed_in": "r²SCAN+rVV10", "starting_structure": "a calculated one from the Alexandria database"}, "ground_state": {"method": "r²SCAN+rVV10", "program": "dft", "energy_above_hull_meV_per_atom": 6, "magnetic_order": "none"}, "notes_on_the_results": {"notes": ["The plasma frequency is 3.74 eV at 18° from the normal to the bc plane, 3.60 along b and 3.57 at 18° from c, with a root mean square of 3.64. On their own k-mesh, these sums have 0.29 states per eV and atom at the Fermi level.", "The resistivity times λ is 25.8 × 10⁻¹⁶ Ω m² at 13° from [101], 26.2 along b and 27.3 at 26° from c, with a harmonic mean of 26.4."]}, "run_times": {"this_property": ["r²SCAN+rVV10 single point with band energies, 5 runs (12 atoms, 135 k-points): from 15 s (bands at 80 k-points) to 43 s (bands at 320 k-points) on 16 vCPUs (AMD EPYC), summing to 2.4 min.", "BoltzTraP2, band interpolation and Boltzmann transport, 3 runs (12 atoms, 4 bands): from 3 s (80 irreducible k-points) to 3 s (481 irreducible k-points) on 4 vCPUs (AMD EPYC), summing to 9 s.", "Together these used 38 vCPU-minutes."]}}